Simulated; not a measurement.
{"material": "amorphous B₂Ba₂O₅ on GaN", "family": "amorphous insulators on GaN and silicon carbide", "design": {"channel": "GaN", "host": "Ba", "guest": "B", "share": 0.5, "nitrogen": 0}, "what": "one periodic stack of amorphous B₂Ba₂O₅ and GaN(0001), with two interfaces", "formula": "Ba26Ga120B26H18N120O74", "method": "Quenched from the melt with the learned potential PET-MAD, and partly relaxed in r²SCAN with the channel's inner planes held. The barriers use this stack's line-up, HSE06 edges for the channel, and dielectric-dependent PBE0 edges for the vibrating glass. The channel is two mirrored halves, whose backs are capped with hydrogen and face each other across a gap.", "check_against_measurements": {"summary": "Barriers for holes were compared with 18 photoemission values from three groups, mostly of simple oxides on GaN. A change of insulator within one group's values was 0.63 eV off, against 1.03 eV for predicting no change, but among the metal oxides alone it was hardly better than predicting no change. Barriers for electrons failed the same check (1.6 eV off, no better than no change), and oxynitrides, the interface's own dipole and the other properties are unchecked.", "properties": {"barrier for holes": {"bar": "missed, with an error in a change of 0.63 eV, where 0.5 was allowed and predicting no change gives 1.03", "least_change_taken_as_resolved": "0.65 eV"}}, "failed": {"barrier for electrons": "an error in a change of 1.63 eV, against a bar of 0.50 and 1.60 for predicting no change"}}, "known_limit": "Against 12 measured cases on GaN and SiC, ten of this method's conduction edges were within about 0.8 eV, as often high as low. MgO's was about 3 eV too low, and that of an oxide of Al and Ti 1.5 eV too high. So a change in the barrier for electrons between insulators was no better than predicting none.", "caveats": ["By our own rule, a cell is partly crystallised if its cations' strongest Bragg peak is over half a perfect crystal's. Glassy ones have 0.15 to 0.4 of it, and some lie between.", "The hybrid's gaps of these glasses can miss those of real films by about 2 eV either way. Silica's is 9.9 eV against a measured 8.9 (Afanas'ev and Stesmans, 2000), and MgO's barriers on GaN are 2.3 eV for holes and 0.1 for electrons, against a measured 1.2 and 2.8 (Supardan and colleagues, 2019)."], "quench_ps": 13.8, "partly_crystallised": false, "strongest_bragg_peak_of_the_cations": 0.168, "barriers_ev": {"electrons": 1.985, "holes": 0.813}, "r2scan_gap_at_one_k_point_ev": 1.851, "largest_force_left_ev_angstrom": 1.288, "structure_from_learned_potential": {"lattice_angstrom": [[9.567, 5.524, 0.0], [-9.567, 5.524, 0.0], [0.0, 0.0, 53.014]], "sites_fractional": [["Ga", 0.9956, 0.5032, 0.5292], ["Ga", 0.1677, 0.838, 0.5281], ["Ga", 0.0011, 0.0039, 0.5319], ["Ga", 0.1745, 0.3382, 0.5287], ["Ga", 0.3373, 0.6715, 0.5297], ["Ga", 0.3351, 0.1625, 0.5296], ["Ga", 0.498, 0.4992, 0.5282], ["Ga", 0.6677, 0.8334, 0.5218], ["Ga", 0.5004, 0.9974, 0.5277], ["Ga", 0.6732, 0.3385, 0.529], ["Ga", 0.8308, 0.6718, 0.5332], ["Ga", 0.8371, 0.1679, 0.5313], ["N", 0.1673, 0.6681, 0.5182], ["N", 0.3367, 0.9999, 0.5157], ["N", 0.1691, 0.1671, 0.5179], ["N", 0.3352, 0.5062, 0.5162], ["N", 0.5013, 0.833, 0.5152], ["N", 0.5013, 0.3317, 0.5179], ["N", 0.6653, 0.665, 0.5167], ["N", 0.8353, 0.002, 0.5173], ["N", 0.6705, 0.1673, 0.5181], ["N", 0.8333, 0.5087, 0.5169], ["N", 0.9978, 0.837, 0.5184], ["N", 0.0026, 0.336, 0.5184], ["Ga", 0.1666, 0.6666, 0.4807], ["Ga", 0.3335, 0.0002, 0.4797], ["Ga", 0.167, 0.1662, 0.4808], ["Ga", 0.3335, 0.5011, 0.48], ["Ga", 0.4983, 0.8328, 0.4788], ["Ga", 0.5, 0.3323, 0.4806], ["Ga", 0.6672, 0.6643, 0.4797], ["Ga", 0.8362, 0.0027, 0.4798], ["Ga", 0.6678, 0.167, 0.4808], ["Ga", 0.8334, 0.5019, 0.4805], ["Ga", 0.9986, 0.8335, 0.4813], ["Ga", 0.0005, 0.334, 0.481], ["N", 0.0, 0.5, 0.4682], ["N", 0.1667, 0.8333, 0.4682], ["N", 0.0, 0.0, 0.4682], ["N", 0.1667, 0.3333, 0.4682], ["N", 0.3333, 0.6667, 0.4682], ["N", 0.3333, 0.1667, 0.4682], ["N", 0.5, 0.5, 0.4682], ["N", 0.6667, 0.8333, 0.4682], ["N", 0.5, 0.0, 0.4682], ["N", 0.6667, 0.3333, 0.4682], ["N", 0.8333, 0.6667, 0.4682], ["N", 0.8333, 0.1667, 0.4682], ["Ga", 0.0, 0.5, 0.4313], ["Ga", 0.1667, 0.8333, 0.4313], ["Ga", 0.0, 0.0, 0.4313], ["Ga", 0.1667, 0.3333, 0.4313], ["Ga", 0.3333, 0.6667, 0.4313], ["Ga", 0.3333, 0.1667, 0.4313], ["Ga", 0.5, 0.5, 0.4313], ["Ga", 0.6667, 0.8333, 0.4313], ["Ga", 0.5, 0.0, 0.4313], ["Ga", 0.6667, 0.3333, 0.4313], ["Ga", 0.8333, 0.6667, 0.4313], ["Ga", 0.8333, 0.1667, 0.4313], ["N", 0.1667, 0.6667, 0.4192], ["N", 0.3333, 1.0, 0.4192], ["N", 0.1667, 0.1667, 0.4192], ["N", 0.3333, 0.5, 0.4192], ["N", 0.5, 0.8333, 0.4192], ["N", 0.5, 0.3333, 0.4192], ["N", 0.6667, 0.6667, 0.4192], ["N", 0.8333, 1.0, 0.4192], ["N", 0.6667, 0.1667, 0.4192], ["N", 0.8333, 0.5, 0.4192], ["N", 0.0, 0.8333, 0.4192], ["N", 1.0, 0.3333, 0.4192], ["Ga", 0.1667, 0.6667, 0.3823], ["Ga", 0.3333, 1.0, 0.3823], ["Ga", 0.1667, 0.1667, 0.3823], ["Ga", 0.3333, 0.5, 0.3823], ["Ga", 0.5, 0.8333, 0.3823], ["Ga", 0.5, 0.3333, 0.3823], ["Ga", 0.6667, 0.6667, 0.3823], ["Ga", 0.8333, 1.0, 0.3823], ["Ga", 0.6667, 0.1667, 0.3823], ["Ga", 0.8333, 0.5, 0.3823], ["Ga", 0.0, 0.8333, 0.3823], ["Ga", 1.0, 0.3333, 0.3823], ["N", 0.0, 0.5, 0.3702], ["N", 0.1667, 0.8333, 0.3702], ["N", 0.0, 0.0, 0.3702], ["N", 0.1667, 0.3333, 0.3702], ["N", 0.3333, 0.6667, 0.3702], ["N", 0.3333, 0.1667, 0.3702], ["N", 0.5, 0.5, 0.3702], ["N", 0.6667, 0.8333, 0.3702], ["N", 0.5, 0.0, 0.3702], ["N", 0.6667, 0.3333, 0.3702], ["N", 0.8333, 0.6667, 0.3702], ["N", 0.8333, 0.1667, 0.3702], ["Ga", 0.0, 0.5, 0.3333], ["Ga", 0.1667, 0.8333, 0.3333], ["Ga", 0.0, 0.0, 0.3333], ["Ga", 0.1667, 0.3333, 0.3333], ["Ga", 0.3333, 0.6667, 0.3333], ["Ga", 0.3333, 0.1667, 0.3333], ["Ga", 0.5, 0.5, 0.3333], ["Ga", 0.6667, 0.8333, 0.3333], ["Ga", 0.5, 0.0, 0.3333], ["Ga", 0.6667, 0.3333, 0.3333], ["Ga", 0.8333, 0.6667, 0.3333], ["Ga", 0.8333, 0.1667, 0.3333], ["N", 0.1667, 0.6667, 0.3212], ["N", 0.3333, 1.0, 0.3212], ["N", 0.1667, 0.1667, 0.3212], ["N", 0.3333, 0.5, 0.3212], ["N", 0.5, 0.8333, 0.3212], ["N", 0.5, 0.3333, 0.3212], ["N", 0.6667, 0.6667, 0.3212], ["N", 0.8333, 1.0, 0.3212], ["N", 0.6667, 0.1667, 0.3212], ["N", 0.8333, 0.5, 0.3212], ["N", 0.0, 0.8333, 0.3212], ["N", 1.0, 0.3333, 0.3212], ["H", 0.3333, 1.0, 0.302], ["H", 0.1667, 0.1667, 0.302], ["H", 0.3333, 0.5, 0.302], ["H", 0.5, 0.8333, 0.302], ["H", 0.6667, 0.6667, 0.302], ["H", 0.6667, 0.1667, 0.302], ["H", 0.8333, 0.5, 0.302], ["H", 0.0, 0.8333, 0.302], ["H", 1.0, 0.3333, 0.302], ["Ga", 0.9941, 0.4895, 0.0], ["Ga", 0.16, 0.8223, 0.0007], ["Ga", 0.0061, 0.9977, 0.0002], ["Ga", 0.1617, 0.3337, 0.9997], ["Ga", 0.3316, 0.6694, 0.997], ["Ga", 0.3499, 0.1638, 0.0024], ["Ga", 0.497, 0.494, 0.9986], ["Ga", 0.6649, 0.8367, 0.996], ["Ga", 0.5005, 0.0128, 0.0024], ["Ga", 0.6499, 0.3154, 0.003], ["Ga", 0.8297, 0.6666, 0.9993], ["Ga", 0.839, 0.167, 0.0005], ["N", 0.1605, 0.6581, 0.0118], ["N", 0.3235, 0.9879, 0.0134], ["N", 0.1763, 0.1678, 0.01], ["N", 0.3325, 0.5016, 0.0104], ["N", 0.5005, 0.8397, 0.0105], ["N", 0.4988, 0.3346, 0.0148], ["N", 0.6624, 0.6678, 0.0101], ["N", 0.8371, 0.9974, 0.0106], ["N", 0.6744, 0.1649, 0.0142], ["N", 0.8234, 0.4928, 0.0099], ["N", 0.9971, 0.8285, 0.0133], ["N", 0.9994, 0.3303, 0.0142], ["Ga", 0.1666, 0.6653, 0.0485], ["Ga", 0.3314, 0.9977, 0.05], ["Ga", 0.1677, 0.1674, 0.0484], ["Ga", 0.3334, 0.5008, 0.0478], ["Ga", 0.5003, 0.8333, 0.0479], ["Ga", 0.4999, 0.3346, 0.0506], ["Ga", 0.666, 0.6673, 0.0477], ["Ga", 0.833, 0.9988, 0.0481], ["Ga", 0.6685, 0.1663, 0.0503], ["Ga", 0.8328, 0.5, 0.0484], ["Ga", 0.9997, 0.8328, 0.0494], ["Ga", 1.0, 0.3331, 0.0498], ["N", 0.0, 0.5, 0.0611], ["N", 0.1667, 0.8333, 0.0611], ["N", 0.0, 0.0, 0.0611], ["N", 0.1667, 0.3333, 0.0611], ["N", 0.3333, 0.6667, 0.0611], ["N", 0.3333, 0.1667, 0.0611], ["N", 0.5, 0.5, 0.0611], ["N", 0.6667, 0.8333, 0.0611], ["N", 0.5, 0.0, 0.0611], ["N", 0.6667, 0.3333, 0.0611], ["N", 0.8333, 0.6667, 0.0611], ["N", 0.8333, 0.1667, 0.0611], ["Ga", 0.0, 0.5, 0.098], ["Ga", 0.1667, 0.8333, 0.098], ["Ga", 0.0, 0.0, 0.098], ["Ga", 0.1667, 0.3333, 0.098], ["Ga", 0.3333, 0.6667, 0.098], ["Ga", 0.3333, 0.1667, 0.098], ["Ga", 0.5, 0.5, 0.098], ["Ga", 0.6667, 0.8333, 0.098], ["Ga", 0.5, 0.0, 0.098], ["Ga", 0.6667, 0.3333, 0.098], ["Ga", 0.8333, 0.6667, 0.098], ["Ga", 0.8333, 0.1667, 0.098], ["N", 0.1667, 0.6667, 0.1101], ["N", 0.3333, 1.0, 0.1101], ["N", 0.1667, 0.1667, 0.1101], ["N", 0.3333, 0.5, 0.1101], ["N", 0.5, 0.8333, 0.1101], ["N", 0.5, 0.3333, 0.1101], ["N", 0.6667, 0.6667, 0.1101], ["N", 0.8333, 1.0, 0.1101], ["N", 0.6667, 0.1667, 0.1101], ["N", 0.8333, 0.5, 0.1101], ["N", 0.0, 0.8333, 0.1101], ["N", 1.0, 0.3333, 0.1101], ["Ga", 0.1667, 0.6667, 0.147], ["Ga", 0.3333, 1.0, 0.147], ["Ga", 0.1667, 0.1667, 0.147], ["Ga", 0.3333, 0.5, 0.147], ["Ga", 0.5, 0.8333, 0.147], ["Ga", 0.5, 0.3333, 0.147], ["Ga", 0.6667, 0.6667, 0.147], ["Ga", 0.8333, 1.0, 0.147], ["Ga", 0.6667, 0.1667, 0.147], ["Ga", 0.8333, 0.5, 0.147], ["Ga", 0.0, 0.8333, 0.147], ["Ga", 1.0, 0.3333, 0.147], ["N", 0.0, 0.5, 0.159], ["N", 0.1667, 0.8333, 0.159], ["N", 0.0, 0.0, 0.159], ["N", 0.1667, 0.3333, 0.159], ["N", 0.3333, 0.6667, 0.159], ["N", 0.3333, 0.1667, 0.159], ["N", 0.5, 0.5, 0.159], ["N", 0.6667, 0.8333, 0.159], ["N", 0.5, 0.0, 0.159], ["N", 0.6667, 0.3333, 0.159], ["N", 0.8333, 0.6667, 0.159], ["N", 0.8333, 0.1667, 0.159], ["Ga", 0.0, 0.5, 0.196], ["Ga", 0.1667, 0.8333, 0.196], ["Ga", 0.0, 0.0, 0.196], ["Ga", 0.1667, 0.3333, 0.196], ["Ga", 0.3333, 0.6667, 0.196], ["Ga", 0.3333, 0.1667, 0.196], ["Ga", 0.5, 0.5, 0.196], ["Ga", 0.6667, 0.8333, 0.196], ["Ga", 0.5, 0.0, 0.196], ["Ga", 0.6667, 0.3333, 0.196], ["Ga", 0.8333, 0.6667, 0.196], ["Ga", 0.8333, 0.1667, 0.196], ["N", 0.1667, 0.6667, 0.208], ["N", 0.3333, 1.0, 0.208], ["N", 0.1667, 0.1667, 0.208], ["N", 0.3333, 0.5, 0.208], ["N", 0.5, 0.8333, 0.208], ["N", 0.5, 0.3333, 0.208], ["N", 0.6667, 0.6667, 0.208], ["N", 0.8333, 1.0, 0.208], ["N", 0.6667, 0.1667, 0.208], ["N", 0.8333, 0.5, 0.208], ["N", 0.0, 0.8333, 0.208], ["N", 1.0, 0.3333, 0.208], ["H", 0.3333, 1.0, 0.2273], ["H", 0.1667, 0.1667, 0.2273], ["H", 0.3333, 0.5, 0.2273], ["H", 0.5, 0.8333, 0.2273], ["H", 0.6667, 0.6667, 0.2273], ["H", 0.6667, 0.1667, 0.2273], ["H", 0.8333, 0.5, 0.2273], ["H", 0.0, 0.8333, 0.2273], ["H", 1.0, 0.3333, 0.2273], ["Ba", 0.2558, 0.1137, 0.6858], ["O", 0.5576, 0.5369, 0.6449], ["Ba", 0.286, 0.259, 0.9416], ["O", 0.4002, 0.7202, 0.8465], ["O", 0.0292, 0.643, 0.6482], ["O", 0.9864, 0.1616, 0.6024], ["Ba", 0.7666, 0.4428, 0.6489], ["Ba", 0.4251, 0.97, 0.8326], ["O", 0.8026, 0.6252, 0.8338], ["O", 0.0314, 0.9684, 0.9653], ["O", 0.873, 0.7186, 0.9649], ["O", 0.48, 0.2186, 0.8173], ["O", 0.5639, 0.4933, 0.8522], ["O", 0.1233, 0.8133, 0.9656], ["O", 0.4778, 0.491, 0.5624], ["B", 0.0769, 0.5486, 0.6467], ["O", 0.2291, 0.86, 0.7966], ["O", 0.466, 0.3805, 0.7187], ["Ba", 0.5153, 0.992, 0.7269], ["O", 0.6759, 0.1232, 0.91], ["O", 0.387, 0.0834, 0.7796], ["B", 0.5338, 0.1344, 0.6563], ["O", 0.8709, 0.8343, 0.6349], ["O", 0.3437, 0.1197, 0.867], ["O", 0.694, 0.5019, 0.695], ["Ba", 0.126, 0.6071, 0.9317], ["O", 0.1236, 0.9536, 0.6388], ["B", 0.8341, 0.4364, 0.5757], ["Ba", 0.3143, 0.3065, 0.8347], ["Ba", 0.0417, 0.6219, 0.8088], ["O", 0.6351, 0.6041, 0.8097], ["B", 0.4163, 0.2036, 0.7946], ["Ba", 0.6019, 0.1423, 0.5977], ["O", 0.9654, 0.5067, 0.5637], ["Ba", 0.076, 0.8824, 0.8732], ["B", 0.619, 0.79, 0.7329], ["O", 0.5082, 0.8492, 0.5988], ["O", 0.3107, 0.981, 0.5985], ["B", 0.3257, 0.1593, 0.891], ["O", 0.2458, 0.5877, 0.8804], ["O", 0.3656, 0.2888, 0.7878], ["O", 0.2109, 0.595, 0.6386], ["B", 0.5799, 0.4411, 0.7068], ["Ba", 0.6115, 0.6776, 0.6008], ["O", 0.0468, 0.0811, 0.8433], ["O", 0.996, 0.0384, 0.566], ["O", 0.8119, 0.7528, 0.8985], ["O", 0.2732, 0.9729, 0.7244], ["O", 0.4364, 0.223, 0.9075], ["O", 0.8076, 0.6918, 0.5661], ["O", 0.9836, 0.319, 0.9297], ["B", 0.7029, 0.0724, 0.888], ["O", 0.342, 0.1251, 0.5637], ["O", 0.7115, 0.3468, 0.563], ["O", 0.8279, 0.9677, 0.817], ["O", 0.693, 0.7229, 0.7407], ["Ba", 0.8932, 0.9338, 0.7644], ["O", 0.329, 0.7004, 0.9638], ["B", 0.4571, 0.8355, 0.5751], ["Ba", 0.994, 0.7552, 0.5998], ["Ba", 0.8711, 0.0212, 0.9346], ["Ba", 0.6459, 0.8045, 0.864], ["O", 0.6639, 0.1536, 0.6495], ["O", 0.3183, 0.4704, 0.909], ["Ba", 0.1071, 0.4447, 0.5988], ["O", 0.6842, 0.8954, 0.7154], ["O", 0.7525, 0.517, 0.91], ["B", 0.2809, 0.6837, 0.8591], ["Ba", 0.3009, 0.85, 0.6406], ["Ba", 0.4824, 0.9061, 0.9382], ["O", 0.4975, 0.9591, 0.5614], ["O", 0.0449, 0.9497, 0.7249], ["O", 0.1833, 0.8711, 0.5621], ["O", 0.3519, 0.4472, 0.5998], ["O", 0.4608, 0.7203, 0.9039], ["O", 0.0995, 0.374, 0.8266], ["O", 0.4966, 0.4412, 0.9663], ["O", 0.832, 0.4463, 0.6011], ["O", 0.8865, 0.3862, 0.7824], ["O", 0.7507, 0.1555, 0.7596], ["B", 0.8525, 0.6552, 0.9051], ["O", 0.847, 0.1914, 0.9661], ["B", 0.0082, 0.8312, 0.964], ["Ba", 0.6292, 0.301, 0.8716], ["O", 0.1511, 0.9489, 0.7634], ["B", 0.817, 0.2709, 0.7712], ["B", 0.9372, 0.029, 0.83], ["O", 0.6179, 0.0419, 0.8674], ["B", 0.983, 0.3169, 0.9569], ["O", 0.4781, 0.1942, 0.6405], ["B", 0.9488, 0.1189, 0.578], ["B", 0.2831, 0.9906, 0.5741], ["B", 0.2559, 0.9614, 0.7799], ["B", 0.3484, 0.5924, 0.8977], ["O", 0.1054, 0.308, 0.9663], ["Ba", 0.5997, 0.623, 0.9326], ["O", 0.493, 0.7535, 0.7436], ["O", 0.8624, 0.1606, 0.5658], ["Ba", 0.0645, 0.2881, 0.8869], ["O", 0.3734, 0.7048, 0.564], ["O", 0.9923, 0.0044, 0.6675], ["Ba", 0.4782, 0.5221, 0.762], ["O", 0.1922, 0.7325, 0.8531], ["Ba", 0.8281, 0.7933, 0.6955], ["Ba", 0.8889, 0.1464, 0.6483], ["Ba", 0.7179, 0.3195, 0.9398], ["B", 0.1593, 0.9564, 0.7365], ["B", 0.351, 0.4351, 0.5745], ["O", 0.317, 0.3421, 0.6566], ["O", 0.8134, 0.046, 0.8876], ["B", 0.9872, 0.3547, 0.8363], ["O", 0.5027, 0.1583, 0.978], ["O", 0.9927, 0.6999, 0.9067], ["B", 0.6523, 0.5591, 0.8343], ["O", 0.6599, 0.8543, 0.9616], ["O", 0.985, 0.4061, 0.6489], ["O", 0.9761, 0.4435, 0.9663], ["O", 0.8783, 0.7283, 0.7917], ["O", 0.4592, 0.0535, 0.6766], ["B", 0.9934, 0.9275, 0.6466], ["Ba", 0.2594, 0.1825, 0.6123], ["B", 0.4355, 0.442, 0.6507], ["O", 0.8875, 0.3479, 0.8488], ["O", 0.1916, 0.1334, 0.8977], ["O", 0.221, 0.3634, 0.5626], ["B", 0.7841, 0.6656, 0.8087]]}, "structure_after_r2scan": {"lattice_angstrom": [[9.567, 5.524, 0.0], [-9.567, 5.524, 0.0], [0.0, 0.0, 53.014]], "sites_fractional": [["Ga", 0.9953, 0.5019, 0.5294], ["Ga", 0.1696, 0.8386, 0.5283], ["Ga", 0.0014, 0.0038, 0.5319], ["Ga", 0.1754, 0.3375, 0.5292], ["Ga", 0.3359, 0.6703, 0.5296], ["Ga", 0.3356, 0.1628, 0.5291], ["Ga", 0.4979, 0.4993, 0.5287], ["Ga", 0.6674, 0.8326, 0.5223], ["Ga", 0.5012, 0.9958, 0.5279], ["Ga", 0.6721, 0.3368, 0.529], ["Ga", 0.8318, 0.6703, 0.5328], ["Ga", 0.8371, 0.1668, 0.5313], ["N", 0.1662, 0.6674, 0.5181], ["N", 0.3384, 1.0, 0.5157], ["N", 0.169, 0.1668, 0.5178], ["N", 0.335, 0.5053, 0.5163], ["N", 0.5007, 0.8313, 0.5152], ["N", 0.5017, 0.3325, 0.5178], ["N", 0.6656, 0.6645, 0.5169], ["N", 0.8355, 0.0013, 0.5174], ["N", 0.6706, 0.1662, 0.518], ["N", 0.8332, 0.5066, 0.5168], ["N", 0.9997, 0.8374, 0.5185], ["N", 0.0033, 0.3351, 0.5187], ["Ga", 0.1664, 0.6666, 0.4808], ["Ga", 0.3338, 0.0001, 0.4797], ["Ga", 0.1669, 0.1663, 0.4809], ["Ga", 0.3334, 0.5009, 0.4801], ["Ga", 0.4984, 0.8329, 0.4789], ["Ga", 0.5002, 0.3326, 0.4807], ["Ga", 0.6671, 0.6643, 0.4799], ["Ga", 0.8361, 0.0025, 0.48], ["Ga", 0.6677, 0.1669, 0.4808], ["Ga", 0.8334, 0.5017, 0.4805], ["Ga", 0.999, 0.8337, 0.4814], ["Ga", 0.0008, 0.334, 0.4811], ["N", 0.0, 0.5, 0.4682], ["N", 0.1667, 0.8333, 0.4682], ["N", 0.0, 0.0, 0.4682], ["N", 0.1667, 0.3333, 0.4682], ["N", 0.3333, 0.6667, 0.4682], ["N", 0.3333, 0.1667, 0.4682], ["N", 0.5, 0.5, 0.4682], ["N", 0.6667, 0.8333, 0.4682], ["N", 0.5, 0.0, 0.4682], ["N", 0.6667, 0.3333, 0.4682], ["N", 0.8333, 0.6667, 0.4682], ["N", 0.8333, 0.1667, 0.4682], ["Ga", 0.0, 0.5, 0.4313], ["Ga", 0.1667, 0.8333, 0.4313], ["Ga", 0.0, 0.0, 0.4313], ["Ga", 0.1667, 0.3333, 0.4313], ["Ga", 0.3333, 0.6667, 0.4313], ["Ga", 0.3333, 0.1667, 0.4313], ["Ga", 0.5, 0.5, 0.4313], ["Ga", 0.6667, 0.8333, 0.4313], ["Ga", 0.5, 0.0, 0.4313], ["Ga", 0.6667, 0.3333, 0.4313], ["Ga", 0.8333, 0.6667, 0.4313], ["Ga", 0.8333, 0.1667, 0.4313], ["N", 0.1667, 0.6667, 0.4192], ["N", 0.3333, 1.0, 0.4192], ["N", 0.1667, 0.1667, 0.4192], ["N", 0.3333, 0.5, 0.4192], ["N", 0.5, 0.8333, 0.4192], ["N", 0.5, 0.3333, 0.4192], ["N", 0.6667, 0.6667, 0.4192], ["N", 0.8333, 1.0, 0.4192], ["N", 0.6667, 0.1667, 0.4192], ["N", 0.8333, 0.5, 0.4192], ["N", 0.0, 0.8333, 0.4192], ["N", 1.0, 0.3333, 0.4192], ["Ga", 0.1667, 0.6667, 0.3823], ["Ga", 0.3333, 1.0, 0.3823], ["Ga", 0.1667, 0.1667, 0.3823], ["Ga", 0.3333, 0.5, 0.3823], ["Ga", 0.5, 0.8333, 0.3823], ["Ga", 0.5, 0.3333, 0.3823], ["Ga", 0.6667, 0.6667, 0.3823], ["Ga", 0.8333, 1.0, 0.3823], ["Ga", 0.6667, 0.1667, 0.3823], ["Ga", 0.8333, 0.5, 0.3823], ["Ga", 0.0, 0.8333, 0.3823], ["Ga", 1.0, 0.3333, 0.3823], ["N", 0.0, 0.5, 0.3702], ["N", 0.1667, 0.8333, 0.3702], ["N", 0.0, 0.0, 0.3702], ["N", 0.1667, 0.3333, 0.3702], ["N", 0.3333, 0.6667, 0.3702], ["N", 0.3333, 0.1667, 0.3702], ["N", 0.5, 0.5, 0.3702], ["N", 0.6667, 0.8333, 0.3702], ["N", 0.5, 0.0, 0.3702], ["N", 0.6667, 0.3333, 0.3702], ["N", 0.8333, 0.6667, 0.3702], ["N", 0.8333, 0.1667, 0.3702], ["Ga", 0.0, 0.5, 0.3333], ["Ga", 0.1667, 0.8333, 0.3333], ["Ga", 0.0, 0.0, 0.3333], ["Ga", 0.1667, 0.3333, 0.3333], ["Ga", 0.3333, 0.6667, 0.3333], ["Ga", 0.3333, 0.1667, 0.3333], ["Ga", 0.5, 0.5, 0.3333], ["Ga", 0.6667, 0.8333, 0.3333], ["Ga", 0.5, 0.0, 0.3333], ["Ga", 0.6667, 0.3333, 0.3333], ["Ga", 0.8333, 0.6667, 0.3333], ["Ga", 0.8333, 0.1667, 0.3333], ["N", 0.1667, 0.6667, 0.3212], ["N", 0.3333, 1.0, 0.3212], ["N", 0.1667, 0.1667, 0.3212], ["N", 0.3333, 0.5, 0.3212], ["N", 0.5, 0.8333, 0.3212], ["N", 0.5, 0.3333, 0.3212], ["N", 0.6667, 0.6667, 0.3212], ["N", 0.8333, 1.0, 0.3212], ["N", 0.6667, 0.1667, 0.3212], ["N", 0.8333, 0.5, 0.3212], ["N", 0.0, 0.8333, 0.3212], ["N", 1.0, 0.3333, 0.3212], ["H", 0.3333, 1.0, 0.302], ["H", 0.1667, 0.1667, 0.302], ["H", 0.3333, 0.5, 0.302], ["H", 0.5, 0.8333, 0.302], ["H", 0.6667, 0.6667, 0.302], ["H", 0.6667, 0.1667, 0.302], ["H", 0.8333, 0.5, 0.302], ["H", 0.0, 0.8333, 0.302], ["H", 1.0, 0.3333, 0.302], ["Ga", 0.9951, 0.492, 0.0007], ["Ga", 0.1619, 0.8253, 0.0012], ["Ga", 0.0059, 0.9981, 0.0004], ["Ga", 0.16, 0.3339, 0.9995], ["Ga", 0.3345, 0.6734, 0.9963], ["Ga", 0.3495, 0.165, 0.0013], ["Ga", 0.4973, 0.4952, 0.9977], ["Ga", 0.6672, 0.8395, 0.996], ["Ga", 0.5007, 0.0143, 0.0026], ["Ga", 0.65, 0.3156, 0.0032], ["Ga", 0.8305, 0.6677, 0.9996], ["Ga", 0.838, 0.1687, 0.0003], ["N", 0.1633, 0.6606, 0.0117], ["N", 0.3246, 0.991, 0.0136], ["N", 0.1759, 0.1689, 0.0099], ["N", 0.3323, 0.5028, 0.0098], ["N", 0.5021, 0.8418, 0.0105], ["N", 0.4981, 0.3358, 0.0142], ["N", 0.6628, 0.6688, 0.01], ["N", 0.8382, 0.0001, 0.0108], ["N", 0.6741, 0.1658, 0.0145], ["N", 0.8235, 0.4936, 0.0103], ["N", 0.9979, 0.8296, 0.0136], ["N", 0.9988, 0.3313, 0.0142], ["Ga", 0.1671, 0.6656, 0.0485], ["Ga", 0.3316, 0.9985, 0.05], ["Ga", 0.1681, 0.1675, 0.0482], ["Ga", 0.3336, 0.501, 0.0474], ["Ga", 0.5005, 0.8335, 0.0478], ["Ga", 0.4995, 0.3348, 0.0501], ["Ga", 0.6658, 0.6673, 0.0476], ["Ga", 0.8332, 0.9994, 0.0481], ["Ga", 0.6686, 0.1665, 0.0504], ["Ga", 0.8326, 0.5, 0.0484], ["Ga", 0.9997, 0.8329, 0.0495], ["Ga", 0.9998, 0.333, 0.0498], ["N", 0.0, 0.5, 0.0611], ["N", 0.1667, 0.8333, 0.0611], ["N", 0.0, 0.0, 0.0611], ["N", 0.1667, 0.3333, 0.0611], ["N", 0.3333, 0.6667, 0.0611], ["N", 0.3333, 0.1667, 0.0611], ["N", 0.5, 0.5, 0.0611], ["N", 0.6667, 0.8333, 0.0611], ["N", 0.5, 0.0, 0.0611], ["N", 0.6667, 0.3333, 0.0611], ["N", 0.8333, 0.6667, 0.0611], ["N", 0.8333, 0.1667, 0.0611], ["Ga", 0.0, 0.5, 0.098], ["Ga", 0.1667, 0.8333, 0.098], ["Ga", 0.0, 0.0, 0.098], ["Ga", 0.1667, 0.3333, 0.098], ["Ga", 0.3333, 0.6667, 0.098], ["Ga", 0.3333, 0.1667, 0.098], ["Ga", 0.5, 0.5, 0.098], ["Ga", 0.6667, 0.8333, 0.098], ["Ga", 0.5, 0.0, 0.098], ["Ga", 0.6667, 0.3333, 0.098], ["Ga", 0.8333, 0.6667, 0.098], ["Ga", 0.8333, 0.1667, 0.098], ["N", 0.1667, 0.6667, 0.1101], ["N", 0.3333, 1.0, 0.1101], ["N", 0.1667, 0.1667, 0.1101], ["N", 0.3333, 0.5, 0.1101], ["N", 0.5, 0.8333, 0.1101], ["N", 0.5, 0.3333, 0.1101], ["N", 0.6667, 0.6667, 0.1101], ["N", 0.8333, 1.0, 0.1101], ["N", 0.6667, 0.1667, 0.1101], ["N", 0.8333, 0.5, 0.1101], ["N", 0.0, 0.8333, 0.1101], ["N", 1.0, 0.3333, 0.1101], ["Ga", 0.1667, 0.6667, 0.147], ["Ga", 0.3333, 1.0, 0.147], ["Ga", 0.1667, 0.1667, 0.147], ["Ga", 0.3333, 0.5, 0.147], ["Ga", 0.5, 0.8333, 0.147], ["Ga", 0.5, 0.3333, 0.147], ["Ga", 0.6667, 0.6667, 0.147], ["Ga", 0.8333, 1.0, 0.147], ["Ga", 0.6667, 0.1667, 0.147], ["Ga", 0.8333, 0.5, 0.147], ["Ga", 0.0, 0.8333, 0.147], ["Ga", 1.0, 0.3333, 0.147], ["N", 0.0, 0.5, 0.159], ["N", 0.1667, 0.8333, 0.159], ["N", 0.0, 0.0, 0.159], ["N", 0.1667, 0.3333, 0.159], ["N", 0.3333, 0.6667, 0.159], ["N", 0.3333, 0.1667, 0.159], ["N", 0.5, 0.5, 0.159], ["N", 0.6667, 0.8333, 0.159], ["N", 0.5, 0.0, 0.159], ["N", 0.6667, 0.3333, 0.159], ["N", 0.8333, 0.6667, 0.159], ["N", 0.8333, 0.1667, 0.159], ["Ga", 0.0, 0.5, 0.196], ["Ga", 0.1667, 0.8333, 0.196], ["Ga", 0.0, 0.0, 0.196], ["Ga", 0.1667, 0.3333, 0.196], ["Ga", 0.3333, 0.6667, 0.196], ["Ga", 0.3333, 0.1667, 0.196], ["Ga", 0.5, 0.5, 0.196], ["Ga", 0.6667, 0.8333, 0.196], ["Ga", 0.5, 0.0, 0.196], ["Ga", 0.6667, 0.3333, 0.196], ["Ga", 0.8333, 0.6667, 0.196], ["Ga", 0.8333, 0.1667, 0.196], ["N", 0.1667, 0.6667, 0.208], ["N", 0.3333, 1.0, 0.208], ["N", 0.1667, 0.1667, 0.208], ["N", 0.3333, 0.5, 0.208], ["N", 0.5, 0.8333, 0.208], ["N", 0.5, 0.3333, 0.208], ["N", 0.6667, 0.6667, 0.208], ["N", 0.8333, 1.0, 0.208], ["N", 0.6667, 0.1667, 0.208], ["N", 0.8333, 0.5, 0.208], ["N", 0.0, 0.8333, 0.208], ["N", 1.0, 0.3333, 0.208], ["H", 0.3333, 1.0, 0.2273], ["H", 0.1667, 0.1667, 0.2273], ["H", 0.3333, 0.5, 0.2273], ["H", 0.5, 0.8333, 0.2273], ["H", 0.6667, 0.6667, 0.2273], ["H", 0.6667, 0.1667, 0.2273], ["H", 0.8333, 0.5, 0.2273], ["H", 0.0, 0.8333, 0.2273], ["H", 1.0, 0.3333, 0.2273], ["Ba", 0.2805, 0.1065, 0.6843], ["O", 0.5529, 0.5155, 0.6446], ["Ba", 0.275, 0.2953, 0.9366], ["O", 0.3814, 0.7513, 0.8436], ["O", 0.0023, 0.6218, 0.6627], ["O", 0.9703, 0.1446, 0.6036], ["Ba", 0.7523, 0.4242, 0.6492], ["Ba", 0.3957, 0.0119, 0.8341], ["O", 0.8192, 0.6953, 0.8312], ["O", 0.0262, 0.9644, 0.9659], ["O", 0.8783, 0.7121, 0.9654], ["O", 0.4725, 0.2967, 0.826], ["O", 0.5801, 0.5928, 0.8492], ["O", 0.1296, 0.8202, 0.9662], ["O", 0.4786, 0.496, 0.5629], ["B", 0.0471, 0.5528, 0.6475], ["O", 0.2657, 0.905, 0.7897], ["O", 0.4632, 0.365, 0.7174], ["Ba", 0.5546, 0.002, 0.7234], ["O", 0.6156, 0.1769, 0.909], ["O", 0.3954, 0.1501, 0.7904], ["B", 0.5478, 0.1178, 0.6575], ["O", 0.88, 0.8126, 0.6333], ["O", 0.2564, 0.093, 0.8644], ["O", 0.6963, 0.4733, 0.6957], ["Ba", 0.1293, 0.6276, 0.9329], ["O", 0.1332, 0.9352, 0.6355], ["B", 0.8306, 0.4311, 0.5757], ["Ba", 0.3153, 0.4194, 0.836], ["Ba", 0.0626, 0.6722, 0.7996], ["O", 0.6575, 0.6619, 0.8045], ["B", 0.4141, 0.2733, 0.8027], ["Ba", 0.6216, 0.1349, 0.5981], ["O", 0.9629, 0.5022, 0.5639], ["Ba", 0.0236, 0.8635, 0.8697], ["B", 0.6656, 0.8021, 0.7262], ["O", 0.5067, 0.8385, 0.5987], ["O", 0.3337, 0.9935, 0.5976], ["B", 0.2525, 0.1664, 0.8852], ["O", 0.2231, 0.6137, 0.8765], ["O", 0.3656, 0.3546, 0.7926], ["O", 0.1401, 0.6245, 0.6272], ["B", 0.5799, 0.4208, 0.7066], ["Ba", 0.6258, 0.6739, 0.6013], ["O", 0.0377, 0.1753, 0.8422], ["O", 0.9963, 0.0383, 0.5661], ["O", 0.8013, 0.7835, 0.9036], ["O", 0.323, 0.0037, 0.7281], ["O", 0.3748, 0.2801, 0.8946], ["O", 0.812, 0.6872, 0.5659], ["O", 0.9772, 0.328, 0.9302], ["B", 0.6542, 0.1133, 0.8905], ["O", 0.3432, 0.128, 0.563], ["O", 0.7089, 0.3419, 0.5629], ["O", 0.8201, 0.9733, 0.8225], ["O", 0.7277, 0.7251, 0.7346], ["Ba", 0.9232, 0.9787, 0.7557], ["O", 0.3426, 0.7113, 0.963], ["B", 0.4564, 0.829, 0.575], ["Ba", 0.0062, 0.7371, 0.5985], ["Ba", 0.8861, 0.0263, 0.9332], ["Ba", 0.6242, 0.857, 0.8637], ["O", 0.6777, 0.144, 0.6492], ["O", 0.2871, 0.5033, 0.9078], ["Ba", 0.092, 0.427, 0.5993], ["O", 0.748, 0.9208, 0.7123], ["O", 0.7228, 0.5403, 0.9112], ["B", 0.2583, 0.7094, 0.8553], ["Ba", 0.3254, 0.8572, 0.6381], ["Ba", 0.5052, 0.9419, 0.9397], ["O", 0.5046, 0.9554, 0.5614], ["O", 0.0887, 0.9597, 0.722], ["O", 0.1944, 0.8735, 0.5623], ["O", 0.3504, 0.4466, 0.6006], ["O", 0.4309, 0.7515, 0.9023], ["O", 0.0858, 0.4565, 0.8263], ["O", 0.4961, 0.4489, 0.9647], ["O", 0.8279, 0.4387, 0.6011], ["O", 0.9247, 0.4184, 0.7754], ["O", 0.8293, 0.1786, 0.7563], ["B", 0.8335, 0.6771, 0.9085], ["O", 0.8393, 0.1965, 0.9659], ["B", 0.0096, 0.8302, 0.9645], ["Ba", 0.6055, 0.3516, 0.87], ["O", 0.1935, 0.0294, 0.7623], ["B", 0.8769, 0.2988, 0.7659], ["B", 0.9288, 0.0783, 0.8314], ["O", 0.5984, 0.0926, 0.8667], ["B", 0.9756, 0.3214, 0.957], ["O", 0.4826, 0.1765, 0.6441], ["B", 0.942, 0.1112, 0.5786], ["B", 0.2955, 0.9956, 0.5736], ["B", 0.2846, 0.0262, 0.7803], ["B", 0.3217, 0.6236, 0.8952], ["O", 0.0964, 0.3071, 0.9665], ["Ba", 0.5673, 0.6416, 0.931], ["O", 0.5338, 0.766, 0.7347], ["O", 0.8594, 0.1573, 0.566], ["Ba", 0.0188, 0.3065, 0.8853], ["O", 0.3675, 0.7011, 0.5637], ["O", 0.0079, 0.988, 0.6652], ["Ba", 0.508, 0.5452, 0.758], ["O", 0.1673, 0.7539, 0.8484], ["Ba", 0.882, 0.7669, 0.6942], ["Ba", 0.9095, 0.1495, 0.6543], ["Ba", 0.7278, 0.3652, 0.9413], ["B", 0.204, 0.9936, 0.7367], ["B", 0.3518, 0.4366, 0.5753], ["O", 0.3061, 0.3242, 0.654], ["O", 0.7463, 0.0656, 0.8967], ["B", 0.971, 0.4217, 0.8373], ["O", 0.5038, 0.158, 0.9779], ["O", 0.9706, 0.708, 0.9088], ["B", 0.67, 0.639, 0.8307], ["O", 0.6685, 0.864, 0.9618], ["O", 0.9914, 0.4085, 0.6482], ["O", 0.9773, 0.4517, 0.9668], ["O", 0.9034, 0.7827, 0.788], ["O", 0.4789, 0.0295, 0.6774], ["B", 0.0035, 0.9098, 0.6442], ["Ba", 0.2397, 0.1681, 0.6094], ["B", 0.4282, 0.4218, 0.649], ["O", 0.8659, 0.3895, 0.8511], ["O", 0.1227, 0.129, 0.8968], ["O", 0.2222, 0.359, 0.5631], ["B", 0.8069, 0.7271, 0.805]]}, "definitions": "The barrier for holes is the channel's valence edge less the insulator's, and that for electrons is the insulator's conduction edge less the channel's. By our own rule, the glass's valence edge passes over one filled level for every 20 anions, which in oxides usually puts it 0.2 to 0.7 eV under the highest, and with nitrogen can put it further. Its conduction edge passes over up to as many empty levels that are spread over fewer than ten atoms.", "run_times": ["r²SCAN and HSE06 on the channel's crystal (4 atoms): 11 s on 16 vCPUs (Intel Xeon).", "melt, quench and vibrations of the glass with PET-MAD, 6 runs (108 atoms): 2,261 to 2,433 s each on 4 vCPUs (AMD EPYC).", "r²SCAN relaxation of the glass in the DFT code, 6 runs (108 atoms): 517 to 604 s each on 16 vCPUs (AMD EPYC).", "levels of the glass in the DFT code, once with HSE06 and twice with dielectric-dependent PBE0, 6 runs (108 atoms): 249 to 600 s each on 16 vCPUs (AMD EPYC, Intel Xeon).", "melt and quench of the insulator on the channel with PET-MAD, 10 runs (294 atoms): 1,033 to 1,606 s each on 16 vCPUs (AMD EPYC).", "r²SCAN relaxation of the stack in the DFT code, 10 runs (384 atoms): 572 to 1,933 s each on 16 vCPUs (AMD EPYC, Intel Xeon)."]}